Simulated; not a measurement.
{"formula": "Ba4Nb2TeO12", "space_group": "R3m", "property": "Seebeck coefficient against doping and temperature", "of": {"carriers": "electrons"}, "method": {"name": "Boltzmann equation at a constant relaxation time, on HSE06's bands with spin–orbit coupling, as our own script fitted them to its levels and r²SCAN's", "program": "The DFT code and BoltzTraP2 26.3.1", "known_error": "In our only tests with gaps over 1 eV in r²SCAN, on three oxides and TiCoSb, whose gaps reach 2.2 eV, it fell short of all 14 measured coefficients, typically by a third. Our checks add no k-points between the lines that a note describes, so a value can occasionally be off by several times what they show, above all where many bands cross near an edge, as in a supercell."}, "notes": ["Each mass is that of one parabolic band with as many electrons and the same conductivity or Seebeck coefficient.", "While one sign of carrier conducts, the coefficient depends on how the relaxation time changes with energy, and not on its length. The second set of values has scattering in proportion to the density of states, which in doped crystals missed measurements by more, nearly always falling short, and sometimes had the wrong sign.", "Doping only moves the Fermi level in the static crystal's bands, which is crude at 10²¹ per cm³. Phonon drag and polarons are left out, and whether the crystal can be so doped or so heated isn't calculated.", "The remaining notes are on the crystal's structure and ground state.", "In a wide-gap oxide of Ti, V, Nb, Ta, Mo or W, the gap in r²SCAN is typically 0 to 15% below the measured edge of absorption, by our tests."], "caution": "Some of these results are doubtful; see the notes after them.", "values": {"net_doping_per_cm3": [1e+18, 1e+19, 1e+20, 1e+21], "seebeck_coefficient_microvolt_per_K": {"300 K": [-586, -390, -213, -128], "600 K": [-736, -538, -345, -171], "900 K": [-787, -588, -391, -199]}, "seebeck_coefficient_with_scattering_by_density_of_states_microvolt_per_K": {"300 K": [-507, -311, -129, -30], "600 K": [-633, -435, -243, -101], "900 K": [-713, -515, -320, -153]}, "seebeck_coefficient_by_axis_microvolt_per_K": {"a": {"300 K": [-588, -392, -215, -129], "600 K": [-737, -539, -346, -172], "900 K": [-788, -590, -392, -200]}, "c": {"300 K": [-517, -320, -145, -73], "600 K": [-649, -451, -259, -92], "900 K": [-703, -504, -308, null]}}, "conductivity_over_relaxation_time_1e18_per_ohm_m_s": {"300 K": [0.019, 0.19, 1.7, 13], "600 K": [0.014, 0.14, 1.3, 12], "900 K": [0.012, 0.12, 1.1, 11]}, "conductivity_over_relaxation_time_by_axis_1e18_per_ohm_m_s": {"a": {"300 K": [0.027, 0.27, 2.5, 20], "600 K": [0.02, 0.2, 2.0, 18], "900 K": [0.017, 0.17, 1.7, 16]}, "c": {"300 K": [0.0017, 0.017, 0.12, 0.54], "600 K": [0.00067, 0.0066, 0.06, 0.36], "900 K": [0.00038, 0.0038, 0.036, null]}}, "fermi_level_above_the_conduction_band_bottom_eV": {"300 K": [-0.11, -0.05, 0.02, 0.12], "600 K": [-0.29, -0.18, -0.05, 0.09], "900 K": [-0.51, -0.33, -0.15, 0.05]}, "conductivity_mass_in_electron_masses": {"300 K": [1.5, 1.5, 1.6, 2.1], "600 K": [2.0, 2.1, 2.1, 2.4], "900 K": [2.4, 2.4, 2.5, 2.6]}, "seebeck_mass_in_electron_masses": {"300 K": [2.0, 2.1, 2.3, 4.9], "600 K": [3.3, 3.3, 3.4, 3.7], "900 K": [3.2, 3.2, 3.2, 3.2]}, "highest_power_factor_over_relaxation_time_1e10_W_per_m_K2_s": {"300 K": 22, "600 K": 35, "900 K": 42}, "doping_at_that_power_factor_per_cm3": {"300 K": 1e+21, "600 K": 1e+21, "900 K": 1e+21}, "seebeck_coefficient_at_that_power_factor_microvolt_per_K": {"300 K": -128, "600 K": -171, "900 K": -199}, "gap_of_these_bands_eV": 4.42}, "structure": {"cell": {"a": 5.793, "c": 28.393}, "sites": [["Ba", "3a", 0, 0, 0], ["Ba", "3a", 0, 0, 0.1478], ["Ba", "3a", 0, 0, 0.4228], ["Ba", "3a", 0, 0, 0.576], ["Nb", "3a", 0, 0, 0.2854], ["Nb", "3a", 0, 0, 0.8642], ["Te", "3a", 0, 0, 0.7063], ["O", "9b", 0.161, 0.839, 0.7402], ["O", "9b", 0.1695, 0.8305, 0.5023], ["O", "9b", 0.1711, 0.8289, 0.9172], ["O", "9b", 0.1721, 0.8279, 0.3299]], "relaxed_in": "r²SCAN", "starting_structure": "a guess, made by putting other elements into another crystal's structure, and relaxing or resizing it with learned potentials"}, "ground_state": {"method": "r²SCAN", "program": "dft", "energy_above_hull_meV_per_atom": 1, "magnetic_order": "none"}, "notes_on_the_results": {"notes": ["The bands are r²SCAN's, corrected by a fit to HSE06's own levels at 34 k-points. Near the edges the fit misses a point that is left out of it by about 4 meV, on average.", "The bands have a gap of 4.42 eV, against a gap of 3.36 eV in r²SCAN with spin–orbit coupling.", "Within 0.3 eV of their bottom, the conduction bands have minima at the zone-boundary point k = (0, 0, 1.5) (one valley), at the zone-boundary point k = (0.5, 0, 0.5) (3 valleys, in one spin–orbit branch, 0.12 eV higher), at the zone-boundary point k = (0, 0, 1.5) (one valley, 0.24 eV higher) and at the zone-boundary point k = (0, 0, 1.5) (one valley, 0.28 eV higher). Here k is in the reciprocal axes of the conventional cell. Valleys with a barrier of under 15 meV between them count as one. Where the coupling parts the spins, a valley that is named for a point may lie beside it. Where two bands cross, the interpolation can make the crossing look like a valley.", "The sums count the calculated bands' states within 1.2 eV of the band edges, with BoltzTraP2's limit on the Fermi function's argument (fd._FD_XMAX) set to 60. For the second set, our script finds the mean squared velocity at each energy in bins of 0.005 meV, on up to eight randomly shifted k-meshes.", "BoltzTraP2 interpolated the bands from 253 k-points that symmetry leaves distinct, and misses further points near the edges by about 1 meV. The crystal's lattice planes lie up to 9.5 Å apart, so each k-point near a band edge was put on a line of 16 across the zone, at right angles to those planes. As a check, the sums were repeated with lines of half as many, and with a Fourier series that is smoother from one line to the next, each time with other random shifts. That changes the given tables of Seebeck coefficients and conductivities by 1% or less, with a coefficient's size taken as at least 86 μV/K and at most 500. The values along an axis are null wherever it conducts under 2% as well as the best, since the fit's errors of a few meV can exceed the bands' own dispersion along it.", "The values without an axis are for grains of all orientations side by side. It can conduct under 5% as well along c as it does at best, so the coefficient there is of little use.", "The highest power factor is sought among the dopings of 10¹⁷ to 10²¹ per cm³ that give the coefficient the carriers' own sign, and leave the Fermi level within 0.5 eV of the gap. At 300, 600 and 900 K it is still rising at one of those limits."]}, "run_times": {"this_property": ["r²SCAN+SOC single point with band energies, 4 runs (19 atoms, 32 k-points): from 14 s (bands at 4 k-points) to 50 s (bands at 56 k-points) on 16 vCPUs (AMD EPYC), summing to 2.3 min.", "Gaussian-process model of a hybrid's correction to the bands, 3 runs: 2 s each on 4 vCPUs, summing to 6 s.", "HSE06+SOC single point with band energies, 3 runs (19 atoms, 16 k-points, light settings): from 4.0 min (bands at 9 k-points) to 5.1 min (bands at 12 k-points) on 16 vCPUs (AMD EPYC), summing to 14 min.", "r²SCAN+SOC single point with band energies, 2 runs (19 atoms, 32 k-points, bands at 71 k-points): 3.3 to 3.6 min each on 16 vCPUs (Intel Xeon).", "BoltzTraP2, band interpolation and Boltzmann transport, 3 runs (19 atoms, 36 bands): from 36 s to 47 s (both of those: 253 irreducible k-points) on 4 vCPUs (AMD EPYC), summing to 2.0 min.", "BoltzTraP2, band interpolation and search for valleys (19 atoms, 36 bands, 117 irreducible k-points): 3 s on 4 vCPUs (AMD EPYC).", "Together these used 6.2 vCPU-hours."]}}